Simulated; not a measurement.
{"formula": "Sc2InSi", "space_group": "Amm2", "property": "optical response and colour of a metal", "method": {"name": "r²SCAN", "program": "dft", "known_error": "In our tests on 21 metals, its reflectance near 633 nm missed the measured one by 4 percentage points in the median, but by 19 to 28 in copper, TiN and AuAl₂, and in an earlier test by 38 in VN."}, "notes": ["The spectrum is that of independent particles, without local fields or spin–orbit coupling. The free electrons' damping isn't calculated, but taken as 0.1 eV. The transitions between bands are smeared by 0.1 eV, and their lifetimes, which would smooth peaks and dips, are left out.", "A reflectance is a flat surface's at normal incidence, and the colour is that of its mirror reflection in daylight. They and ε are means over polarisations. The film is free-standing and has that mean ε, and the sunlight is AM1.5G. The sphere is far smaller than the wavelength, and a value for a range is a mean over photon energy. The dip is the lowest clear local minimum from 390 to 750 nm, and its place is only rough.", "The lowest plasmon is taken as the first energy at which ε₁ rises through zero with an ε₂ under 2, or under 5 if that zero is sharp. The strongest peak of energy loss can lie far higher. Over 8 eV ε₁ often grazes zero, so the plasmon can be many eV wide, and another zero could have counted. Its energy hasn't been tested against measurement."], "structure": {"cell": {"a": 3.925, "b": 4.151, "c": 10.41}, "sites": [["Sc", "2a", 0, 0, 0], ["Sc", "2b", 0.5, 0, 0.2765], ["In", "2a", 0, 0, 0.7188], ["Si", "2b", 0.5, 0, 0.5448]], "relaxed_in": "r²SCAN", "starting_structure": "a guess, made by putting other elements into a known structure and scaling its cell"}, "values": {"unscreened_plasma_energy_of_free_electrons_eV": 3.55, "least_unscreened_plasma_energy_over_polarisations_eV": 2.38, "polarisation_of_plasmon_and_onset": "along a", "lowest_plasmon_eV": 13.96, "interband_onset_eV": null, "reflectance_percent": {"450 nm": 43, "550 nm": 48, "633 nm": 45, "650 nm": 44}, "permittivity_at_633_nm": {"ε1": 7.6, "ε2": 15}, "dip_in_reflectance": {"wavelength_nm": 740, "reflectance_percent": 42}, "interband_ε2": {"0.5 eV": 33, "0.75 eV": 32, "1 eV": 15, "1.25 eV": 13, "1.5 eV": 15, "2 eV": 16, "3 eV": 11, "5 eV": 11}, "colour_CIELAB": {"L*": 74, "a*": -3, "b*": 5, "C*": 5}, "sunlight_absorbed_by_an_opaque_piece_percent": 51, "daylight_through_a_10_nm_film_percent": 28, "width_of_hyperbolic_range_eV": 0.0, "absorption_of_a_small_sphere_in_water_um2_per_um3": {"400 to 700 nm": 16, "700 to 1350 nm": 7.9}, "mean_interband_ε2_from_800_to_2500_nm": 22}, "ground_state": {"method": "r²SCAN", "program": "dft", "energy_above_hull_meV_per_atom": 131, "magnetic_order": "none"}, "notes_on_the_results": {"notes": ["The free electrons' plasma energy is 3.55 eV (4.8 along a, 2.4 along b and 3.1 along c). The plasmon is given for light polarised along a, where the crystal conducts best. That polarisation's ε₁ first rises through zero at 1.10 eV, but with an ε₂ of 12 that is too damped to count as a plasmon. The lowest zero that is sharp, or has little loss, is the plasmon at 13.96 eV.", "Up to 8 eV, the mean ε₂ of the transitions between bands has local peaks of 43 at 0.6 eV, 17 at 2.1 eV and 12 at 4.6 eV. For light polarised along a, the ε₂ of the transitions between bands is already over 1 at 0.3 eV, the lowest energy that is looked at, so no onset is given. A clear window, in which it stays under 1 just above the plasmon, is looked for only where the plasmon lies under 5 eV.", "At 633 nm, depending on the polarisation, it reflects 48% along a, 41% along b and 46% along c, a contrast of 7 points.", "Between 0.5 and 5 eV, a small sphere of it in water absorbs with its most prominent peak at 1.14 eV, where its cross-section for each volume is 9.3 μm² per μm³ and ε is −5.1 + 11i for the polarisation that absorbs most. By 5 eV that cross-section has risen further, to 46. The sphere's plasmon needs ε₁ near −3.5 and a small ε₂.", "From 2.19 eV to 2.64 eV, ε₁ is negative for one polarisation and positive for another, and that is the widest of several such stretches. But to count as hyperbolic it has to be larger in size than ε₂ in both, and no such range is 0.05 eV wide. Within that stretch it comes nearest at 2.32 eV, where ε is 1.8 + 12i along a, 7.7 + 18i along b and −2.4 + 16i along c."]}, "run_times": {"this_property": ["r²SCAN single point with independent-particle optics (4 atoms, 864 k-points, 432-point k-mesh for the optics, 56 bands, k·p interpolation between the k-points): 45 s on 4 vCPUs (AMD EPYC)."]}}